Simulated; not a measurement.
{"formula": "Tl2Hg2UI6", "space_group": "C2/m", "property": "band gap", "method": {"name": "HSE06, without phonons or spin–orbit coupling", "program": "dft", "known_error": "We have no test on such magnets, and in our tests on four magnetic dioxides of actinides HSE06 missed the measured gap by 0.3 eV on average."}, "notes": ["Whether the gap is direct is judged in the zone of the magnetic cell, which is twice as large as the crystal's primitive cell and folds its bands.", "Spin–orbit coupling, which is left out, splits a partly filled f shell, and may change this gap markedly.", "The remaining notes are on the crystal's structure and ground state.", "A partly filled 5f shell has several states in r²SCAN, and a calculation can end in one that is up to 0.1 eV per atom above the lowest, with another gap and another ranking of the magnetic orders.", "The ground state's moments on uranium are the spins alone, without the orbital moments that spin–orbit coupling brings. The real moments on uranium, and their order, may be quite different, or they may vanish.", "r²SCAN puts the filled 5f levels of uranium too high and the empty ones too low, so the real gap may be much wider than r²SCAN's, as it was by 1.5 to 2 eV in our tests of three dioxides.", "r²SCAN+rVV10 can choose the wrong magnetic order, or give one to a crystal that really has none."], "caution": "The crystal's structure or ground state is in some doubt; see the notes after the results.", "values": {"band_gap_eV": 1.69, "gap_type": "indirect", "least_direct_gap_eV": 1.8, "band_gap_with_spin_orbit_eV": null}, "structure": {"cell": {"a": 7.689, "b": 15.975, "c": 8.709, "beta": 119.07}, "sites": [["Tl", "4g", 0, 0.3218, 0], ["Hg", "4h", 0, 0.1792, 0.5], ["U", "2a", 0, 0, 0], ["I", "4i", 0.2204, 0, 0.7915], ["I", "8j", 0.2694, 0.1339, 0.241]], "relaxed_in": "r²SCAN+rVV10", "starting_structure": "a calculated one from the Alexandria database"}, "ground_state": {"method": "r²SCAN+rVV10", "program": "dft", "energy_above_hull_meV_per_atom": 108, "band_gap_eV": 0.8, "band_gap_with_spin_orbit_eV": 0.77, "magnetic_order": "antiferromagnetic"}, "notes_on_the_results": {"notes": ["HSE06 with spin–orbit coupling isn't set up here for magnets. The change that the coupling makes in r²SCAN+rVV10 would leave a gap of 1.66 eV, but what it does to this partly filled shell there needn't hold in HSE06.", "The remaining notes are on the crystal's structure and ground state.", "The crystal's relaxation moved far from the starting structure.", "The crystal's strongest bonds, judged by their lengths, formed layers before its relaxation, and now form a three-dimensional network.", "The spins lie 7.7 Å or more apart and hardly couple, so they would be paramagnetic at all but the lowest temperatures.", "The ground state's band edges weren't searched for again with spin–orbit coupling, so its gap with that may be too wide."]}, "run_times": {"this_property": ["HSE06 single point with band energies, with its SCF unconverged (22 atoms, 6 k-points, bands at 8 k-points, spin-polarised): 97 s on 32 vCPUs (AMD EPYC).", "HSE06 single point with band energies, 2 runs (22 atoms, 6 k-points, bands at 8 k-points, spin-polarised): 7.7 to 15 min each on 32 vCPUs (AMD EPYC).", "PBEsol+U single point, 2 runs (22 atoms, 4 k-points, spin-polarised): 25 to 56 s each on 4 vCPUs (AMD EPYC).", "PBEsol+U single point (22 atoms, 4 k-points, spin-polarised): 63 s on 16 vCPUs (AMD EPYC).", "PBEsol+U search for the lowest filling of the orbitals (22 atoms, 4 k-points, spin-polarised, light settings): 6.7 min on 4 vCPUs (AMD EPYC).", "Together these used 14 vCPU-hours."]}}